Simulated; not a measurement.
{"formula": "SiC", "space_group": "P6_3mc", "property": "point defect", "of": {"defect": "B on Si's site", "site": ["Si", "2b", "1/3", "2/3", 0.75]}, "method": {"name": "HSE06 supercell at one k-point, with the atoms relaxed from where r²SCAN left them after a search in PBEsol, and corrected for its size, with r²SCAN's changes of energy in a larger supercell of 304 atoms", "program": "VASP 6.6.1, with our DFT code for the band gap and the permittivities, and pydefect 0.10.1 for the correction", "known_error": "Only two deep acceptors' levels were checked, which were 0.06 and 0.13 eV deeper than measured; those tests had no larger supercell and no relaxation in the hybrid."}, "notes": ["Only the nearest neighbours are listed, so longer bonds may be left out. An element's sites are numbered in the order in which the structure lists them.", "The remaining notes are on the crystal's structure and ground state.", "The gap in r²SCAN is typically 20 to 30% too narrow, by our tests."], "caution": "Some of these results are doubtful; see the notes after them.", "values": {"host_band_gap_eV": 2.66, "stable_charges": [0, -1], "further_charges_may_be_stable": true, "transition_levels": [{"charges": "0/-1", "above_valence_band_eV": 0.48, "below_conduction_band_eV": 2.18}], "capture_of_a_carrier": {"charge_before": 0, "captures": "electron", "zero_phonon_line_eV": 2.18, "relaxation_energy_eV": 1.19, "mean_phonon_energy_meV": 61, "huang_rhys_factor": 19.3, "classical_barrier_to_nonradiative_capture_eV": 0.21, "emission_peak_if_radiative_eV": 0.99, "emission_width_at_300_K_eV": 0.7}}, "measured": ["Measured on SiC (4H, P63mc): defect level above the valence band 0.35 eV (for B, acceptor, shallow level).", "Measured on SiC (4H, P63mc): defect level above the valence band 0.35 eV (for B, acceptor, Si site).", "Measured on SiC (4H, P63mc): defect level above the valence band 647 meV (for B, acceptor, photoluminescence).", "Measured on SiC (6H, P63mc): defect level above the valence band 0.4 eV (for B, acceptor, photocapacitance).", "Measured on SiC (phase not stated): defect level above the valence band 0.35 eV (for B, acceptor, shallow boron, Si site).", "Measured on SiC (6H, P63mc): defect level above the valence band 698 meV, or 0.698 eV (for B, acceptor, hexagonal site, photoluminescence)."], "structure": {"cell": {"a": 3.079, "c": 20.137}, "sites": [["Si", "2a", 0, 0, 0], ["Si", "2b", "1/3", "2/3", 0.1249], ["Si", "2b", "1/3", "2/3", 0.3751], ["Si", "2b", "1/3", "2/3", 0.75], ["C", "2a", 0, 0, 0.0938], ["C", "2b", "1/3", "2/3", 0.2186], ["C", "2b", "1/3", "2/3", 0.4688], ["C", "2b", "1/3", "2/3", 0.844]], "relaxed_in": "r²SCAN", "starting_structure": "a measured one from the Crystallography Open Database"}, "ground_state": {"method": "r²SCAN", "program": "our DFT code", "energy_above_hull_meV_per_atom": 0, "magnetic_order": "none"}, "notes_on_the_results": {"notes": ["Charges from +1 to −1 were calculated, in a supercell of 144 atoms whose images lie 9.2 Å apart. There, at one mean-value k-point, away from Γ, VASP relaxed 24 defect structures with PBEsol, and then, with r²SCAN, the best at each charge that the defect held. A relaxation stops, often at its first step in the second functional, once it is predicted to gain under 4 meV more in the first or 8 meV in the second, and that gain is counted. One that runs out of steps may have up to 50 meV left. The size correction (after Kumagai and Oba) uses a static permittivity of 9.8 to 10.1 by axis. Each of three sites of Si had its own search through the charges. The numbers here are for the site Si4, on which the defect costs least in r²SCAN, to within 0.05 eV, at a charge of 0. Of the four sites that Si has, only three were calculated.", "VASP then relaxed the perfect cell and three of the defect's structures in HSE06, on the same lattice. The perfect cell's atoms hardly moved. The valence-band top is the perfect cell's highest level, moved by r²SCAN's step from its k-point to the true top, and the gap of 2.7 eV is HSE06's by our DFT code.", "A charge of +1 isn't counted, since its last carriers may belong to the host, and stay near the defect only in so small a cell. But it may be a real state of the defect.", "With r²SCAN, VASP also relaxed the states that are stable or nearly so in a larger supercell, of 304 atoms whose images lie 13.4 Å apart, and corrected them likewise. That changed their energies by +0.03 eV at +1, +0.02 eV at 0 and −0.04 eV at −1. HSE06 wasn't run in that cell, and its energies at those charges are given the same changes.", "As the Fermi level rises through the gap, the defect's charge seems to go from +1 to 0, then −1. (+1/0) isn't settled, and came out 0.10 eV above the valence-band top and 2.56 eV below the conduction-band bottom. (0/−1) lies 0.48 eV above the valence-band top and 2.18 eV below the conduction-band bottom.", "Counting from the valence-band top, the study from r²SCAN's energies, in the same gap, has (0/−1) at 0.15 eV. Not all of that study's levels are settled.", "At a charge of −1, it has 4 C at 1.77 Å, where Si had 4 C at 1.89 Å. At a charge of 0, with one unpaired electron and 53% of the atoms' spin on one C, it has 3 C at 1.66 Å, where Si had 4 C at 1.89 Å (of which 1 C is now 2.39 Å away), and lies 0.3 Å off the site. At a charge of +1, it has 3 C at 1.64 Å, where Si had 4 C at 1.89 Å (of which 1 C is now 2.61 Å away), and lies 0.4 Å off the site.", "The defect's own relaxation in HSE06 gained 0.35 eV at +1, 0.15 eV at 0 and 0.01 eV at −1.", "At a charge of 0 the defect can capture an electron from the conduction-band bottom, which frees 2.18 eV. The atoms then move, by 1.8 amu^½ Å in mass-weighted distance, and give 1.19 eV to phonons, so the emission peaks at 0.99 eV. Of that relaxation, 0.06 eV is the correction for the cell's size, mostly for the ions' polarisation beyond it. The motion and its forces are only those within the cell. By the forces that set off that motion, the phonons' mean energy is 61 meV, and so the Huang–Rhys factor is 19. That makes the band 0.64 eV wide at half its height in the cold, and 0.70 eV at 300 K. The two states' parabolas cross 0.21 eV up, which is the classical barrier to capture without light. Any error in HSE06's gap passes into these energies. Stiff modes rule the phonons' mean energy, so the Huang–Rhys factor is a lower bound. In our one test, HSE06 put the emission of C in GaN 0.6 eV too low.", "The levels on the other sites are only for information, and are from r²SCAN's energies in the first supercell, counted from HSE06's valence-band top. On Si2 it costs 0.01 eV more in mid-gap, and has (0/−1) at 0.18 eV, though not all of that is settled. On Si3 it costs 0.07 eV more in mid-gap, and has (0/−1) at 0.23 eV, though not all of that is settled.", "HSE06 often makes so wide a gap too narrow, by a few tenths of an eV or, in the widest, by over 2 eV, so levels may lie further from one edge or both than is given, and one just inside the true gap may be missed.", "The remaining notes are on the crystal's structure and ground state.", "One structure of this formula that might lie lower, SiC (a second form in space group R3m, with 98 atoms in its primitive cell), went uncalculated, so the energy above the hull may be too low."]}, "run_times": {"this_property": ["Our DFT code, r²SCAN single point (16 atoms, 128 k-points): 8 s on 4 vCPUs (AMD EPYC).", "Our DFT code, HSE06 single point (16 atoms, 128 k-points): 29 s on 16 vCPUs (AMD EPYC).", "Our DFT code, r²SCAN single point with band energies (16 atoms, 200 k-points, bands at 4 k-points): 8 s on 4 vCPUs (AMD EPYC).", "Our DFT code, r²SCAN DFPT Γ-point phonons, permittivity and Born charges with their ground state (16 atoms, 128 k-points, further k-points of its own for the field's response): 30 s on 16 vCPUs (AMD EPYC).", "pydefect, finite-size charge corrections, 35 runs: 2 to 5 s each on 4 vCPUs, summing to 1.8 min.", "Its runs, timed or not, include those on the perfect crystal, and the semilocal search for the defect's structures."]}}